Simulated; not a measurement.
{"formula": "LiMgAlH6", "space_group": "P4_2nm", "property": "spin–orbit splittings at the band edges", "method": {"name": "r²SCAN with spin–orbit coupling", "program": "dft", "known_error": "In our tests on 11 semiconductors with no atom heavier than tellurium, r²SCAN's split-off energies were typically 5% under the measured ones (in Carrier and Wei, arXiv:cond-mat/0403409), while its gaps are usually too narrow, and its spin splittings have had only one test against measurement (Sakano et al., arXiv:1205.3005)."}, "notes": ["The bands, and so the gap, were made self-consistent with spin–orbit coupling, with no atom moved.", "Coordinates of k are in the reciprocal axes of the conventional cell.", "The remaining notes are on the crystal's structure and ground state.", "The gap in r²SCAN is typically 20 to 30% too narrow, by our tests."], "values": {"r²SCAN_gap_without_the_coupling_eV": 4.28, "r²SCAN_gap_with_the_coupling_eV": 4.27, "valence_top_at": "near k = (0.16, 0.16, 0.48)", "conduction_bottom_at": "Γ", "valence_spin_splitting_meV": 0, "conduction_spin_splitting_meV": 0, "conduction_spin_splitting_coefficient_α_eV_Å": "under 0.05"}, "structure": {"cell": {"a": 4.337, "c": 8.481}, "sites": [["Li", "2a", 0, 0, 0], ["Mg", "2a", 0, 0, 0.3331], ["Al", "2a", 0, 0, 0.6693], ["H", "4c", 0.1885, 0.1885, 0.8213], ["H", "4c", 0.1894, 0.1894, 0.5171], ["H", "4c", 0.2165, 0.2165, 0.1695]], "relaxed_in": "r²SCAN", "starting_structure": "a calculated one from the Alexandria database"}, "ground_state": {"method": "r²SCAN", "program": "dft", "energy_above_hull_meV_per_atom": 9, "magnetic_order": "none"}, "notes_on_the_results": {"notes": ["Without the coupling, neither edge is a threefold level that lies clear of the other bands, so no split-off energy is given.", "Spins at the valence edge: the band's two branches lie within 1 meV of each other. The edge is a valley away from the k-points at which time reversal makes them meet, so it has no linear coefficient.", "Spins at the conduction edge: the band's two branches lie within 1 meV of each other. Near Γ they have no splitting that is linear in k, or one with a coefficient under 0.05 eV Å.", "The remaining notes are on the crystal's structure and ground state.", "The crystal lies 9 meV per atom above another structure of this formula, one from the Materials Project in space group P321."]}, "run_times": {"this_property": ["r²SCAN+SOC single point with band energies (18 atoms, 64 k-points, with a search for the band edges over many further k-points): 15 s on 16 vCPUs (Intel Xeon)."]}}